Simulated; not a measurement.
{"formula": "La2NbO5", "space_group": "I4/m", "property": "relaxed structure and formation energy", "method": {"name": "r²SCAN", "program": "dft", "known_error": "On oxides and halides in our tests, it missed measured formation enthalpies by 0.07 eV per atom and volumes by 1% on average. Its competing phases and elements may have used any of our builds. Put on one zero, their energies agreed within 0.13 meV per atom in nine of ten, but about one magnetic run in fifty ended in another state."}, "notes": ["A learned potential took the relaxation's first steps, and DFT finished it. No distortion of lower symmetry was looked for, except any that an order of spins or orbitals brings, so the crystal may be unstable against one.", "The hull is built from a list of measured and predicted phases of these elements, in the same method. Most of those were relaxed by a learned potential and then loosely by DFT, which in a few left the potential's cell as it was.", "In our tests the cohesive energies of 22 transition metals missed by 0.4 eV per atom on average, and a compound carries its elements' errors in proportion.", "A label such as O1 counts that element's sites, in the structure's order.", "The formation energy is relative to double hcp La, bcc Nb and O₂ molecules.", "Our list of phases has no other structure of this formula, so none was compared.", "The gap in r²SCAN is typically 20 to 30% too narrow, by our tests."], "structure": {"cell": {"a": 8.995, "c": 6.176}, "sites": [["La", "8h", 0.1122, 0.3255, 0], ["Nb", "4e", 0, 0, 0.2749], ["O", "4d", 0, 0.5, 0.25], ["O", "16i", 0.0935, 0.8096, 0.227]], "relaxed_in": "r²SCAN", "before_relaxation": {"source": "a calculated one from the Open Quantum Materials Database", "space_group": "I4/m", "cell": {"a": 8.969, "c": 6.104}, "sites": [["La", "8h", 0.1122, 0.3259, 0], ["Nb", "4e", 0, 0, 0.274], ["O", "4d", 0, 0.5, 0.25], ["O", "16i", 0.0953, 0.8068, 0.2272]]}}, "values": {"formation_energy_eV_per_atom": -3.375, "energy_above_hull_meV_per_atom": 96, "cohesive_energy_eV_per_atom": 6.94, "band_gap_eV": 2.0, "gap_is_direct": true, "least_direct_gap_eV": 2.0, "density_g_per_cm3": 5.99, "volume_Å3_per_atom": 15.62, "magnetic_order": "none", "dimensions_of_bonding": 3, "is_polar": false, "nearest_neighbours_Å": {"Nb–O": 1.93, "La–O": 2.42}, "neighbours": {"La": "8 O at 2.42 to 2.62 Å [LaO₈ cube]", "Nb": "4 O at 1.93 Å and 2 Nb at 2.78 and 3.39 Å [NbO₄ square]", "O1": "4 La at 2.42 Å", "O2": "1 Nb at 1.93 Å and 3 La (1 at 2.56, 1 at 2.61 and 1 at 2.62 Å)"}, "shortest_distances_of_other_pairs_Å": {"La–Nb": 3.53, "La–La": 3.73}, "lowest_mixture_of_other_formulas": [{"formula": "La3NbO7", "space_group": "Pnma", "share_of_atoms": 0.875, "formation_energy_eV_per_atom": -3.578, "structure_is_from": "the Materials Project"}, {"formula": "LaNb3O6", "space_group": "P-62m", "share_of_atoms": 0.114, "formation_energy_eV_per_atom": -2.992, "structure_is_from": "our own calculations"}, {"formula": "Nb", "share_of_atoms": 0.011}], "energy_above_that_mixture_meV_per_atom": 96}, "notes_on_the_results": {"notes": ["Through its 8 O, La shares edges with 9 La and 2 Nb, and corners with 2 Nb. Through its 4 O, Nb shares edges with 4 La, and corners with 4 La.", "No moments survive from a start with parallel spins.", "The band gap is direct, at a point near k = (0, 0, 0.49). The valence bands are as high at the zone-boundary point k = (0.5, 0.5, 0.5), to within 0.01 eV. Here k is in the reciprocal axes of the conventional cell."]}, "run_times": {"relaxation_and_ground_state": ["The learned potential PET-MAD, first guess at the structure, which DFT may not use (16 atoms): 12 s on 4 vCPUs (Intel Xeon).", "r²SCAN single point, 2 runs (16 atoms): 14 s (45 k-points, spin-polarised) and 19 s (192 k-points) on 4 vCPUs (AMD EPYC).", "r²SCAN relaxation (16 atoms, 45 k-points, 6 steps): 17 s on 4 vCPUs (AMD EPYC).", "r²SCAN single point with band energies, 2 runs (16 atoms, 45 k-points): 11 s (bands at 10 k-points) and 16 s (bands at 44 k-points) on 4 vCPUs (AMD EPYC).", "Together these used 5.9 vCPU-minutes."]}}